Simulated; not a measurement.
{"formula": "CuAl2AsSe2", "space_group": "I-4m2", "property": "surface energy and band edges", "of": {"face": "(0 0 1)", "termination": "half a plane of Cu, with Se at 1.38 Å beneath it as cut"}, "method": {"name": "r²SCAN on a slab, with HSE06 for the band edges that are marked so", "program": "dft", "known_error": "In our tests on ten faces, ionisation energies were on average 0.4 eV off in HSE06 and 0.8 in r²SCAN, and up to 1.1 and 1.7 too low (MgO), and seven faces' affinities 0.3 and 0.4 eV off on average, and up to 0.9 and 1.2; the surface energy is untested."}, "notes": ["The cut leaves half of one plane on each side, and a face that ends in a whole plane can have very different values.", "The cut breaks 12.8 Cu–Se (2.41 Å) bonds per nm², for the two new faces together.", "The slab is bare and stoichiometric. A learned potential (PET-OMat) chose its cut and starting positions, from which r²SCAN relaxed it, with its middle held. A reconstruction may have been missed.", "The remaining notes are on the crystal's structure and ground state.", "r²SCAN puts Cu's and Ag's filled d levels too high, so such a compound's gap is typically 0.6 to 1.1 eV too narrow, and can close."], "caution": "Some of these results are doubtful; see the notes after them.", "values": {"surface_energy_J_per_m2": 0.32, "ionisation_energy_eV": 4.82, "electron_affinity_eV": 3.68, "ionisation_energy_hse06_eV": 5.39, "electron_affinity_hse06_eV": 3.56, "gap_at_face_eV": 1.15, "tensile_surface_stress_averaged_over_directions_N_per_m": -0.1, "outer_atoms_move_out_from_slab_middle_A": {"Cu": -1.22}}, "structure": {"cell": {"a": 3.954, "c": 16.907}, "sites": [["Cu", "2a", 0, 0, 0], ["Al", "4e", 0, 0, 0.3344], ["As", "2c", 0, 0.5, 0.25], ["Se", "4f", 0, 0.5, 0.5819]], "relaxed_in": "r²SCAN", "starting_structure": "a calculated one, made by putting other elements into a structure from the Materials Project or the Crystallography Open Database and relaxing it with the learned potential PET-OMat", "slab": {"atoms": 36, "thickness_A": 25.4, "surface_cell": {"a": 5.59, "b": 5.59, "gamma": 90.0}}}, "ground_state": {"method": "r²SCAN", "program": "dft", "energy_above_hull_meV_per_atom": 13, "magnetic_order": "none"}, "notes_on_the_results": {"notes": ["Relaxing moves Cu atoms by up to 1.2 Å, so the values are of a face that has rearranged, and may no longer end as it was cut."]}, "run_times": {"this_property": ["The learned potential PET-OMat, first guess at the structure, which DFT may not use (6 atoms): 14 s on 4 vCPUs (Intel Xeon).", "The learned potential PET-OMat, screening and relaxations of candidate slabs, 3 runs (at most 128 atoms): from 25 s (1 face) to 6.2 min (13 faces) on 16 vCPUs, summing to 7.8 min.", "r²SCAN relaxation in a fixed cell (24 atoms, 9 k-points, cell with vacuum, 4 steps): 25 s on 4 vCPUs (AMD EPYC).", "r²SCAN relaxation in a fixed cell, 6 runs (cell with vacuum): from 17 s (36 atoms, 9 k-points, 2 steps) to 3.0 min (54 atoms, 30 k-points, 6 steps) on 16 vCPUs (AMD EPYC), summing to 7.1 min.", "r²SCAN single point, 6 runs: from 12 s (6 atoms, 104 k-points) to 58 s (36 atoms, 16 k-points, cell with vacuum) on 4 vCPUs (AMD EPYC), summing to 3.0 min.", "r²SCAN single point, 6 runs: from 25 s (36 atoms, 8 k-points, cell with vacuum) to 2.6 min (54 atoms, 56 k-points, cell with vacuum) on 16 vCPUs (AMD EPYC), summing to 6.8 min.", "r²SCAN single point with band energies, 3 runs (cell with vacuum): from 45 s (36 atoms, 16 k-points, bands at 28 k-points) to 3.4 min (54 atoms, 56 k-points, bands at 21 k-points) on 16 vCPUs (AMD EPYC), summing to 5.7 min.", "r²SCAN single point with band energies, 2 runs (6 atoms, bands at 1 k-point): 9 s (64 k-points) and 10 s (147 k-points) on 4 vCPUs (AMD EPYC).", "HSE06 single point with band energies (6 atoms, 147 k-points, bands at 3 k-points): 35 s on 16 vCPUs (AMD EPYC).", "HSE06 single point, 3 runs (cell with vacuum): from 3.0 min (24 atoms, 9 k-points) to 56 min (36 atoms, 12 k-points) on 16 vCPUs (AMD EPYC), summing to 83 min.", "Together these used 30 vCPU-hours.", "These runs were for 3 cuts of its faces together."]}}